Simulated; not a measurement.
{"formula": "MgNiIn", "space_group": "P2_1/m", "property": "orbital make-up of the electronic states", "method": {"name": "r²SCAN, with Löwdin's projections of the states", "program": "our DFT code", "known_error": "In our tests on 61 crystals, our DFT code and VASP agreed within 0.05 eV on a centre and 1 point on a share nine times in ten, but another choice of orbitals often changes a share by 10 to 60% of itself, and typically moves a centre by 0.1 eV, or by 0.3 for an early metal's d and 0.7 for a metal's p."}, "notes": ["Our DFT code projects the states on free atoms' orbitals, made orthogonal by Löwdin's method, and our own script averages over energy, so counts and shares are approximate.", "A shell's centre is the mean energy of the middle 80% of its filled states, over all its element's atoms, and its marks are the means around their 10% and 90% points. Its count includes its share of the bonds, so a formally empty shell has one too.", "Energies are from the Fermi level, and states are counted down to −12 eV, or −17 for In 5s and In 5p. A shell may have gaps between its marks, so its centre is a mean and needn't be a level. Weight in a distant band can pull a mark far out, and the centre too.", "Densities of states are of both spins, and are converged to about 5%, except beside narrow peaks and in dips. Those at the Fermi level are averaged over about 0.1 eV, so beside a steep edge they take in its tail.", "The rest of the states lies in shells that aren't named, such as most elements' outer s, or in no orbital, as between the atoms. Most metals' empty p shells aren't projected on, so their neighbours' counts and shares take in part of that weight.", "These states are calculated without spin–orbit coupling, which would split In 5p."], "structure": {"cell": {"a": 5.131, "b": 4.37, "c": 5.321, "beta": 107.84}, "sites": [["Mg", "2e", 0.1128, 0.25, 0.3819], ["Ni", "2e", 0.1093, 0.25, 0.8888], ["In", "2e", 0.6131, 0.25, 0.8776]], "relaxed_in": "r²SCAN", "starting_structure": "a calculated one from the Alexandria database"}, "values": {"filled_shells": {"Ni 3d": {"electrons_per_atom": 9.0, "centre_eV": -1.63, "lower_mark_eV": -2.6, "upper_mark_eV": -0.9}, "In 5s": {"electrons_per_atom": 1.3, "centre_eV": -5.78, "lower_mark_eV": -8.3, "upper_mark_eV": -2.2}, "In 5p": {"electrons_per_atom": 2.6, "centre_eV": -2.85, "lower_mark_eV": -6.3, "upper_mark_eV": -0.5}}, "states_at_the_fermi_level_per_eV_per_atom": 0.41, "mean_states_per_eV_per_atom_in_ranges_from_the_fermi_level": {"−1.5 to 0 eV": 1.16, "−0.3 to 0 eV": 0.51, "0 to 0.3 eV": 0.37, "0 to 1.5 eV": 0.33}, "shares_at_the_fermi_level_percent": {"In 5p": 39, "Ni 3d": 36, "In 5s": 4, "the rest": 21}, "states_at_the_fermi_level_per_eV_per_atom_of_its_element": {"Ni 3d": 0.44, "In 5s": 0.051, "In 5p": 0.47}}, "ground_state": {"method": "r²SCAN", "program": "our DFT code", "energy_above_hull_meV_per_atom": 71, "magnetic_order": "none"}, "notes_on_the_results": {"notes": ["Within 1.5 eV of the Fermi level the density of states, per eV and atom and averaged over about 0.1 eV, is highest (2.51) at −1.30 eV. It stays above half of that from −2.28 to −1.02 eV, which reaches beyond those 1.5 eV. Within 1.5 eV of the Fermi level it is lowest (0.31) at +0.45 eV.", "The remaining notes are on the crystal's structure and ground state.", "The crystal lies 71 meV per atom above another structure of this formula, one from Alexandria in space group Fddd."]}, "run_times": {"this_property": ["Our DFT code, r²SCAN single point with density of states (6 atoms, 392 k-points, 2,730-point k-mesh for the density of states): 12 s on 16 vCPUs (AMD EPYC)."]}}